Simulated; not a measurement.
{"formula": "Sr8Mn3N9", "space_group": "P2_1/c", "property": "magnetic ordering temperature, exchange couplings and magnons", "method": {"name": "r²SCAN fit to collinear orders' energies, with a classical Monte Carlo", "program": "The DFT code and UppASD 6.0.2", "known_error": "On insulators in our tests, it came within a quarter of the measured ordering temperature for 8 of 17, and was mostly too high."}, "notes": ["The couplings are from the energies of collinear orders, with the relaxed crystal held. 22 runs were made, in cells of up to 160 atoms. The k-meshes have 8 to 16 points.", "The magnons are from linear spin-wave theory without anisotropy.", "The Curie–Weiss temperature is much rougher than an ordering temperature, and can have the wrong sign where couplings compete.", "A coupling's neighbours are the number of such pairs that an atom of its first site has, on average.", "For Cr, Mn, Fe and Ni, r²SCAN's couplings are about 1.2 to 2.2 times too strong (judging by Alaei et al., arXiv:2504.15764). Classical spins order too low, which partly hides that in the temperature.", "An element's sites are numbered as they come in the structure.", "The remaining notes are on the crystal's structure and ground state.", "r²SCAN can choose the wrong magnetic order, or give one to a crystal that really has none."], "caution": "Some of these results are doubtful; see the notes after them.", "values": {"neel_temperature_K": 38, "mean_field_temperature_K": 75, "curie_weiss_temperature_K": 35, "model_keeps_the_order": true, "magnon_bandwidth_meV": 54, "fastest_magnon_speed_km_per_s": 6.2, "slowest_magnon_speed_km_per_s": 1.5, "mean_spins_with_what_they_induce_μB": {"Mn1": 1.0, "Mn2": 2.0, "Mn3": 1.0}, "chief_couplings": [{"pair": "Mn2–Mn3", "distance_Å": 5.08, "neighbours": 1, "spins": "opposed", "J_meV": -1.4}, {"pair": "Mn2–Mn3", "distance_Å": 5.53, "neighbours": 1, "spins": "opposed", "J_meV": -3.9}, {"pair": "Mn2–Mn3", "distance_Å": 5.83, "neighbours": 1, "spins": "parallel", "J_meV": 1.7}, {"pair": "Mn1–Mn3", "distance_Å": 5.19, "neighbours": 1, "spins": "opposed", "J_meV": -2.7}, {"pair": "Mn2–Mn2", "distance_Å": 5.22, "neighbours": 1, "spins": "parallel", "J_meV": 3.0}, {"pair": "Mn1–Mn2", "distance_Å": 5.24, "neighbours": 1, "spins": "parallel", "J_meV": 6.4}, {"pair": "Mn1–Mn2", "distance_Å": 5.4, "neighbours": 1, "spins": "parallel", "J_meV": 9.0}]}, "structure": {"cell": {"a": 7.545, "b": 10.633, "c": 18.863, "beta": 106.42}, "sites": [["Sr", "4e", 0.0116, 0.1202, 0.1463], ["Sr", "4e", 0.0725, 0.6216, 0.1431], ["Sr", "4e", 0.1921, 0.1288, 0.5507], ["Sr", "4e", 0.2171, 0.878, 0.0669], ["Sr", "4e", 0.2529, 0.6318, 0.7706], ["Sr", "4e", 0.274, 0.1262, 0.7805], ["Sr", "4e", 0.4778, 0.627, 0.4172], ["Sr", "4e", 0.4795, 0.1252, 0.4237], ["Mn", "4e", 0.2028, 0.1286, 0.9374], ["Mn", "4e", 0.2027, 0.6209, 0.9308], ["Mn", "4e", 0.4573, 0.6268, 0.2529], ["N", "4e", 0.0036, 0.6268, 0.8522], ["N", "4e", 0.0253, 0.1391, 0.8535], ["N", "4e", 0.1501, 0.1264, 0.0183], ["N", "4e", 0.1715, 0.6193, 0.0192], ["N", "4e", 0.256, 0.616, 0.2829], ["N", "4e", 0.3499, 0.0553, 0.197], ["N", "4e", 0.4254, 0.7297, 0.1831], ["N", "4e", 0.421, 0.1193, 0.9326], ["N", "4e", 0.4285, 0.6241, 0.9227]], "relaxed_in": "r²SCAN", "starting_structure": "a measured one from the Crystallography Open Database"}, "ground_state": {"method": "r²SCAN", "program": "dft", "energy_above_hull_meV_per_atom": 4, "magnetic_order": "antiferromagnetic"}, "notes_on_the_results": {"notes": ["They are fitted to E = −Σ J e·e over pairs of unit vectors, so a positive J favours parallel spins. There are 16 couplings, out to 5.8 Å, which take in those of longer bonds. Of the couplings, 9 are too small to tell from none, and taken as none. The fit misses the energies by 0.95 meV per spin, where those energies span 17 meV per spin. So large a misfit could hide weak couplings that matter, so the results are rough.", "All of one atom's couplings add up to: Mn1 +18.0, Mn2 +25.4, Mn3 +9.67 meV. In such a sum each counts as positive where it favours this order. In the model, parallel spins lie 5.3 meV per spin above this order, with the structure held.", "In the model this order is stable against every small turn, so no spiral, canting or other order lies lower.", "With the same couplings, quantum spins that all had one S would have mean-field and Curie–Weiss temperatures (S + 1)/S times as large as these classical ones. But the model's moments differ in size, and if the real spins do too, no such factor holds.", "The remaining notes are on the crystal's structure and ground state.", "Calculated moments can open a gap as narrow as this crystal's in one that is really a metal, as r²SCAN's do in TaSe₂, though a real gap may also be wider."]}, "run_times": {"this_property": ["r²SCAN single point, 22 runs (spin-polarised): from 55 s (80 atoms, 16 k-points) to 2.2 min (160 atoms, 8 k-points) on 16 vCPUs (AMD EPYC), summing to 33 min.", "UppASD, classical Heisenberg Monte Carlo temperature scan with the model's ground state and spin waves (24 spins and 52 couplings per cell, supercells of some thousands of spins): 32 s on 16 vCPUs (AMD EPYC).", "Together these used 8.9 vCPU-hours."]}}